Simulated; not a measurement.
{"formula": "Al2Se3", "space_group": "P3m1", "property": "Bader charges", "method": {"name": "r²SCAN+rVV10, with Bader's analysis of the density", "program": "our DFT code", "known_error": "In our tests on over 100 crystals, our DFT code's and VASP's mean charges of an element differed by 0.01 e in the median, and by about 0.3 e at most, in perchlorates, where our DFT code's match a calculation with all the electrons."}, "notes": ["Sites are numbered by element in the order of the structure's list, and are given only where an element's atoms differ by 0.05 e or more.", "A Bader charge is not an oxidation state: in a salt it's usually smaller, and in an alloy it also counts how the atoms share the space.", "Our own script averages the atoms' charges, and gives any maximum of the density on a bond between two like atoms of a non-metal or metalloid to those atoms.", "The remaining notes are on the crystal's structure and ground state.", "The gap in r²SCAN+rVV10 is typically 20 to 30% too narrow, by our tests."], "caution": "The crystal's structure or ground state is in some doubt; see the notes after the results.", "values": {"mean_charges_e": {"Al": 2.22, "Se": -1.48}, "charges_of_unlike_sites_e": {"Se1": -1.53, "Se2": -1.48, "Se3": -1.42}, "mean_basin_volumes_Å3": {"Al": 6.0, "Se": 34.3}}, "structure": {"cell": {"a": 3.751, "c": 9.421}, "sites": [["Al", "1a", 0, 0, 0], ["Al", "1b", "1/3", "2/3", 0.4106], ["Se", "1a", 0, 0, 0.2471], ["Se", "1b", "1/3", "2/3", 0.8849], ["Se", "1c", "2/3", "1/3", 0.5415]], "relaxed_in": "r²SCAN+rVV10", "starting_structure": "a calculated one from the Alexandria database"}, "ground_state": {"method": "r²SCAN+rVV10", "program": "our DFT code", "energy_above_hull_meV_per_atom": 22, "magnetic_order": "none"}, "notes_on_the_results": {"notes": ["The remaining notes are on the crystal's structure and ground state.", "The crystal's relaxation began in space group Cm with 5 atoms in the primitive cell, and ended within 0.03 Å of the higher symmetry of space group P3m1.", "The crystal lies 22 meV per atom above another structure of this formula, one built by analogy with a form of GaCrSe₃, in space group Pnma.", "Another structure of this formula, a measured one (COD 2310488) in space group Cc, lies 16 meV per atom below the crystal."]}, "run_times": {"this_property": ["Our DFT code, r²SCAN+rVV10 single point with Bader charges (5 atoms, 336 k-points): 14 s on 4 vCPUs (AMD EPYC)."]}}